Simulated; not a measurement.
{"formula": "Nb2Ni3Pt3", "space_group": "R32", "property": "Bader charges", "method": {"name": "r²SCAN, with Bader's analysis of the density", "program": "our DFT code", "known_error": "In our tests on over 100 crystals, our DFT code's and VASP's mean charges of an element differed by 0.01 e in the median, and by about 0.3 e at most, in perchlorates, where our DFT code's match a calculation with all the electrons."}, "notes": ["A Bader charge is not an oxidation state: in a salt it's usually smaller, and in an alloy it also counts how the atoms share the space.", "Our own script averages the atoms' charges, and gives any maximum of the density on a bond between two like atoms of a non-metal or metalloid to those atoms.", "Electrons between the atoms, as in an electride, count as an atom's unless the density has a maximum there.", "The values leave out spin–orbit coupling."], "caution": "The crystal's structure or ground state is in some doubt; see the notes after the results.", "structure": {"cell": {"a": 7.102, "c": 7.776}, "sites": [["Nb", "6c", 0, 0, 0.2217], ["Ni", "9d", 0.2952, 0, 0], ["Pt", "9e", 0.7486, 0, 0.5]], "relaxed_in": "r²SCAN", "starting_structure": "a calculated one from the Alexandria database"}, "values": {"mean_charges_e": {"Nb": 1.48, "Ni": -0.16, "Pt": -0.83}, "mean_basin_volumes_Å3": {"Nb": 12.6, "Ni": 11.7, "Pt": 17.7}}, "ground_state": {"method": "r²SCAN", "program": "our DFT code", "energy_above_hull_meV_per_atom": 94, "magnetic_order": "antiferromagnetic", "kind_of_order_is_decided_in_this_method": false}, "notes_on_the_results": {"notes": ["The remaining notes are on the crystal's structure and ground state.", "The magnetic order is undecided, since the lowest states are too close to rank with confidence. DFT often gives a metal weak moments that the real one lacks, so this one's may not be real."]}, "run_times": {"this_property": ["Our DFT code, r²SCAN single point with Bader charges (16 atoms, 500 k-points, spin-polarised): 3.2 min on 16 vCPUs (Intel Xeon)."]}}